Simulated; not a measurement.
{"formula": "BaSi6N8", "space_group": "Imm2", "property": "second-order optical susceptibility", "method": {"name": "r²SCAN perturbation theory to third order, for the electrons at low frequency with the ions held", "program": "The DFT code, with our own scripts for the figures over directions", "known_error": "In our tests on 17 crystals with gaps over 1.5 eV in r²SCAN, a main entry was typically 15% from the one measured with infrared light and at worst 3 times it, in NaNO₂, and small entries were far rougher."}, "notes": ["The response has local fields but no excitons, and keeps r²SCAN's own gap, which is about 3.8 eV on its k-mesh, though a mesh can miss the band edges.", "d is half of χ⁽²⁾, in Voigt's notation with x, y and z along a, b and c. Symmetry, and Kleinman's at low frequency, gives the entries that aren't listed, and all change sign in the inverted crystal.", "A powder's d is Kurtz and Perry's root mean square over orientations, which ignores phase matching. The largest d is a size, without its sign.", "Miller's ratio is the powder's d over the cube of the mean linear susceptibility.", "The remaining notes are on the crystal's structure and ground state.", "The gap in r²SCAN is typically 20 to 30% too narrow, by our tests."], "structure": {"cell": {"a": 7.938, "b": 9.356, "c": 4.841}, "sites": [["Ba", "2a", 0, 0, 0], ["Si", "4d", 0, 0.3715, 0.4835], ["Si", "8e", 0.2011, 0.3392, 0.9884], ["N", "4c", 0.2154, 0, 0.5445], ["N", "4d", 0, 0.3176, 0.1386], ["N", "8e", 0.1794, 0.2982, 0.6371]], "relaxed_in": "r²SCAN", "starting_structure": "a calculated one from the Materials Project"}, "values": {"powder_d_pm_per_V": 2.08, "largest_d_with_pump_and_harmonic_polarised_alike_pm_per_V": 5.11, "light_polarised_for_that_d": "along c", "d_pm_per_V": {"d33": -5.11, "d32": 0.77, "d31": 0.67}, "refractive_indices_for_light_polarised": {"along a": 2.08, "along b": 2.102, "along c": 2.13}, "miller_ratio_pm_per_V": 0.052}, "ground_state": {"method": "r²SCAN", "program": "dft", "energy_above_hull_meV_per_atom": 0, "magnetic_order": "none"}, "run_times": {"this_property": ["r²SCAN DFPT Raman tensors and χ⁽²⁾ with their ground state (15 atoms, 24 k-points, 81-point k-mesh for the density and further k-points of its own for the field's response): 40 s on 16 vCPUs (AMD EPYC)."]}}